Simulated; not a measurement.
{"formula": "Zr4Co3Ni", "space_group": "Pmm2", "property": "magnetocrystalline anisotropy and orbital moments", "method": {"name": "r²SCAN with spin–orbit coupling, in the projected form, by second variation, summed by tetrahedra", "program": "dft", "known_error": "On 20 ferromagnetic metals in our tests, given their measured structures and orders, it had the measured easy direction for 16 and the anisotropy constant within a factor of two for 10, but another order can reverse its sign. r²SCAN has no unique form for spins that can tilt. On 60 random magnets with small cells, in the DFT code but with smearing, older PAW data and coarser k-meshes, the spin–orbit part in its multicollinear form, which we trust less, differed from the projected form's by a median of 21%, and had the other sign for 6. In the projected form, second variation came within 10% of self-consistent runs for 56 of the 58 of those that had both."}, "notes": ["The anisotropy is for 0 K, and includes the dipolar energy. We haven't tested the orbital moments against measurements.", "The remaining notes are on the crystal's structure and ground state.", "r²SCAN puts the magnetic metals Cr, Fe and Co too low in energy beside many of their compounds, so one that has been made can seem unstable, most of all where that element is among its competing phases.", "r²SCAN can give a metal moments that are too large, or that the real one lacks, and can choose the wrong order."], "caution": "The crystal's structure or ground state is in some doubt; see the notes after the results.", "values": {"anisotropy_constant_MJ_per_m3": 0.059, "anisotropy_energy_meV_per_magnetic_atom": 0.016, "easy_axis": "a", "hard_axis": "b", "direction_is_clear_of_the_k_point_error": false, "orbital_moments_μB": {"spins along a": {"Zr2": 0.001, "Zr3": -0.002, "Zr4": -0.008, "Co1": 0.036, "Co2": 0.034, "Co3": 0.039, "Ni": 0.005}, "spins along c": {"Zr2": -0.012, "Zr3": -0.011, "Zr4": -0.012, "Co1": 0.042, "Co2": 0.043, "Co3": 0.045, "Ni": 0.004}}}, "structure": {"cell": {"a": 3.234, "b": 4.196, "c": 9.657}, "sites": [["Zr", "1a", 0, 0, 0], ["Zr", "1b", 0, 0.5, 0.2822], ["Zr", "1c", 0.5, 0, 0.5008], ["Zr", "1d", 0.5, 0.5, 0.776], ["Co", "1a", 0, 0, 0.7284], ["Co", "1b", 0, 0.5, 0.5534], ["Co", "1c", 0.5, 0, 0.2222], ["Ni", "1d", 0.5, 0.5, 0.0578]], "relaxed_in": "r²SCAN", "starting_structure": "a calculated one from the Alexandria database"}, "ground_state": {"method": "r²SCAN", "program": "dft", "energy_above_hull_meV_per_atom": 78, "magnetic_order": "ferrimagnetic", "kind_of_order_is_decided_in_this_method": false}, "notes_on_the_results": {"notes": ["In the calculated order, spins are parallel out to 3.23 Å, and opposed in all of the Co2–Co3 pairs at 4.15 Å and in none of the Co1–Co1 pairs at 4.20 Å. An element's sites are numbered as they come in the structure. The real crystal's pattern can be another.", "Spin–orbit coupling is added to the collinear state by second variation. In r²SCAN the spin moments within atomic spheres are Zr2 0.12, Zr3 −0.15, Zr4 −0.19, Co1 0.89, Co2 0.90, Co3 −1.00, Ni −0.04 μB.", "The easiest direction comes out as a. Spins along c cost 0.0161 meV per magnetic atom more, and along b, the hardest, 0.1162. The barrier between the first two is K = 0.059 MJ/m³, to within about 0.059 from the k-points and how they are summed. K is too near its error, so which direction is easier isn't settled.", "In meV per magnetic atom, the energy along c less that along a is made of +0.0113 from spin–orbit coupling in second variation with smearing, +0.0024 from removing the smearing and +0.0025 from the dipolar fields between the atoms (without a sample's shape). Half the change in each element's spin–orbit energy is Zr +0.0194, Co −0.0045, Ni −0.0032. That splits what two elements cause together equally between them, and would add up to the first part if second order were exact.", "Orbital moments are means over a site's atoms, projected on orthogonalised (Löwdin) atomic orbitals, in second variation, and positive where parallel to the atom's spin.", "The dipolar part is summed over the spin density of the run without spin–orbit coupling. It leaves out each atom's field on itself, taking an atom to be all the points that lie nearest to it.", "In its projected form, r²SCAN sees the spin density only along the direction that is being tested, so a tilt of the spins away from that direction has no exchange field.", "The finest k-mesh has 2,304 points. The directions' energies are summed on it by tetrahedra, which have no smearing but converge more slowly with the k-mesh. The density, the spin and orbital moments and the elements' shares have a Gaussian smearing of 0.1 eV. The PAW data and the cutoff, of 561 eV, are the defaults of the DFT code.", "The remaining notes are on the crystal's structure and ground state.", "The magnetic order is undecided, since the lowest states are too close to rank with confidence."]}, "run_times": {"this_property": ["r²SCAN single point (8 atoms, 288 k-points, spin-polarised): 57 s on 4 vCPUs (Intel Xeon).", "NumPy and SciPy, dipolar sum over the spin density: 5 s on 4 vCPUs (Intel Xeon).", "r²SCAN single point with force-theorem magnetic anisotropy, continued from the converged state (8 atoms, 288 k-points, 2,304-point k-mesh for the non-self-consistent bands, spin-polarised): 7.8 min on 4 vCPUs (Intel Xeon).", "Together these used 35 vCPU-minutes."]}}